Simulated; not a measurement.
{"formula": "Pt3Cu2", "space_group": "R-3m", "property": "plasma frequency and Fermi velocity", "method": {"name": "r²SCAN", "program": "The DFT code and BoltzTraP2 26.3.1", "known_error": "In our tests on 28 metals, its plasma frequencies missed the measured ones by 13% in the median and were mostly too high, most of all in the magnets Fe and FeSn, at 1.7 and 2.6 times the measured."}, "notes": ["BoltzTraP2 interpolated the bands from 299 irreducible k-points. The sums over the Fermi surface are at 300 K, without spin–orbit coupling. The plasma frequency is Drude's, unscreened. All electrons are taken to have one mean free path λ, which isn't calculated. Correlations that make electrons heavier are left out."], "values": {"plasma_frequency_eV": 7.14, "rms_fermi_velocity_1e5_m_per_s": 5.72, "resistivity_times_mean_free_path_1e-16_ohm_m2": 6.61, "lowest_plasma_frequency_eV": 5.46, "highest_plasma_frequency_eV": 7.85, "resistivity_times_mean_free_path_along_best_axis_1e-16_ohm_m2": 5.6, "resistivity_times_mean_free_path_along_worst_axis_1e-16_ohm_m2": 10.4}, "structure": {"cell": {"a": 2.72, "c": 32.683}, "sites": [["Pt", "3a", 0, 0, 0], ["Pt", "6c", 0, 0, 0.2038], ["Cu", "6c", 0, 0, 0.3984]], "relaxed_in": "r²SCAN", "starting_structure": "a calculated one from the Alexandria database"}, "ground_state": {"method": "r²SCAN", "program": "dft", "energy_above_hull_meV_per_atom": 19, "magnetic_order": "none"}, "notes_on_the_results": {"notes": ["The plasma frequency is 7.85 eV in the ab plane and 5.46 along c, with a root mean square of 7.14.", "The resistivity times λ is 5.60 × 10⁻¹⁶ Ω m² in the ab plane and 10.4 along c, with a harmonic mean of 6.61."]}, "run_times": {"this_property": ["r²SCAN single point with band energies, 3 runs (5 atoms, 675 k-points): from 11 s (bands at 132 k-points) to 16 s (bands at 320 k-points) on 4 vCPUs (AMD EPYC), summing to 43 s.", "BoltzTraP2, band interpolation and Boltzmann transport, 2 runs (5 atoms): 19 s (9 bands, 132 irreducible k-points) and 20 s (10 bands, 299 irreducible k-points) on 4 vCPUs (AMD EPYC).", "Together these used 5.5 vCPU-minutes."]}}